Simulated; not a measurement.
{"formula": "Fe2Sn13", "space_group": "P-1", "property": "orbital make-up of the electronic states", "method": {"name": "r²SCAN, with Löwdin's projections of the states", "program": "our DFT code", "known_error": "In our tests on 61 crystals, our DFT code and VASP agreed within 0.05 eV on a centre and 1 point on a share nine times in ten, but another choice of orbitals often changes a share by 10 to 60% of itself, and typically moves a centre by 0.1 eV, or by 0.3 for an early metal's d and 0.7 for a metal's p."}, "notes": ["Our DFT code projects the states on free atoms' orbitals, made orthogonal by Löwdin's method, and our own script averages over energy, so counts and shares are approximate.", "A shell's centre is the mean energy of the middle 80% of its filled states, over all its element's atoms, and its marks are the means around their 10% and 90% points. Its count includes its share of the bonds, so a formally empty shell has one too.", "Energies are from the Fermi level, and states are counted down to −12 eV, or −17 for Sn 5s and Sn 5p. A shell may have gaps between its marks, so its centre is a mean and needn't be a level. Weight in a distant band can pull a mark far out, and the centre too.", "Densities of states are of both spins, and are converged to about 5%, except beside narrow peaks and in dips. Those at the Fermi level are averaged over about 0.1 eV, so beside a steep edge they take in its tail.", "The rest of the states lies in shells that aren't named, such as most elements' outer s, or in no orbital, as between the atoms. Most metals' empty p shells aren't projected on, so their neighbours' counts and shares take in part of that weight.", "These states are calculated without spin–orbit coupling, which would split Sn 5p.", "The remaining notes are on the crystal's structure and ground state.", "r²SCAN puts the magnetic metals Cr, Fe and Co too low in energy beside many of their compounds, so one that has been made can seem unstable, most of all where that element is among its competing phases. r²SCAN puts grey tin, the reference for Sn, about 0.1 eV per atom too far below white tin, the metal (against the real difference in Mehl et al., arXiv:2010.07168). So a metal's formation energy can be about 0.1 eV too high for each Sn atom, as our fit to measured intermetallics also finds, with a wide scatter. That changes its energy above the hull only where elemental Sn is a competing phase.", "r²SCAN can give a metal moments that are too large, or that the real one lacks, and can choose the wrong order."], "caution": "The crystal's structure or ground state is in some doubt; see the notes after the results.", "structure": {"cell": {"a": 6.898, "b": 7.206, "c": 8.834, "alpha": 84.8, "beta": 113.57, "gamma": 93.16}, "sites": [["Fe", "2i", 0.0492, 0.1044, 0.271], ["Sn", "1a", 0, 0, 0], ["Sn", "2i", 0.0199, 0.5423, 0.8348], ["Sn", "2i", 0.1113, 0.1833, 0.5704], ["Sn", "2i", 0.2587, 0.7804, 0.3492], ["Sn", "2i", 0.3602, 0.873, 0.8792], ["Sn", "2i", 0.5213, 0.6161, 0.1911], ["Sn", "2i", 0.4169, 0.2384, 0.3127]], "relaxed_in": "r²SCAN", "starting_structure": "a calculated one from the Alexandria database"}, "values": {"filled_shells": {"Fe 3d": {"electrons_per_atom": 7.0, "centre_eV": -2.13, "lower_mark_eV": -3.7, "upper_mark_eV": -0.5}, "Sn 5s": {"electrons_per_atom": 1.5, "centre_eV": -7.11, "lower_mark_eV": -9.9, "upper_mark_eV": -2.8}, "Sn 5p": {"electrons_per_atom": 2.5, "centre_eV": -3.05, "lower_mark_eV": -7.9, "upper_mark_eV": -0.7}}, "states_at_the_fermi_level_per_eV_per_atom": 0.44, "mean_states_per_eV_per_atom_in_ranges_from_the_fermi_level": {"−1.5 to 0 eV": 0.62, "−0.3 to 0 eV": 0.52, "0 to 0.3 eV": 0.41, "0 to 1.5 eV": 0.5}, "shares_at_the_fermi_level_percent": {"Sn 5p": 55, "Fe 3d": 32, "Sn 5s": 10, "the rest": 3}, "states_at_the_fermi_level_per_eV_per_atom_of_its_element": {"Fe 3d": 1.04, "Sn 5s": 0.05, "Sn 5p": 0.28}}, "ground_state": {"method": "r²SCAN", "program": "our DFT code", "energy_above_hull_meV_per_atom": 204, "magnetic_order": "antiferromagnetic"}, "notes_on_the_results": {"notes": ["Within 1.5 eV of the Fermi level the density of states, per eV and atom and averaged over about 0.1 eV, is highest (0.73) at −1.30 eV. Within 1.5 eV of the Fermi level it is lowest (0.40) at +0.15 eV.", "The remaining notes are on the crystal's structure and ground state.", "The crystal's relaxation moved far from the starting structure."]}, "run_times": {"this_property": ["Our DFT code, r²SCAN single point with density of states (30 atoms, 96 k-points, 462-point k-mesh for the density of states, spin-polarised): 10 min on 16 vCPUs (AMD EPYC)."]}}